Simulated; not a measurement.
{"formula": "CsCrP2O2Se4S", "space_group": "C2", "property": "electric field gradients and quadrupole couplings", "method": {"name": "r²SCAN+rVV10", "program": "dft", "known_error": "In our tests on 74 crystals, none a known magnet or with a U, 83 quadrupole couplings lay typically 10% from the measured ones, but small ones can be far off, and in four salts with nearly degenerate d orbitals Fe's Mössbauer splittings were mostly 1.6 to 3 times too large."}, "notes": ["The gradients are for atoms at rest. Vzz is the tensor's principal value of largest size. A coupling is the size of eQVzz/h, for the isotope's tabulated quadrupole moment Q (Stone, IAEA, INDC(NDS)-0833, 2021). A site's number counts its element's sites in the structure's order.", "The gradients are those of the magnetic state, whose order, uneven filling of the orbitals or slight distortion can give a site a gradient or an asymmetry that the structure's symmetry forbids. Where it makes a site's atoms differ, the largest is given. An NQR line leaves out the hyperfine field of that order, which would split it.", "The remaining notes are on the crystal's structure and ground state.", "Without a U, the gap in r²SCAN+rVV10 of a compound with moments on an open d shell can be several times too narrow.", "r²SCAN+rVV10 can choose the wrong magnetic order, or give one to a crystal that really has none."], "caution": "The crystal's structure or ground state is in some doubt; see the notes after the results.", "values": {"sites": {"Cs": {"Vzz_1e21_V_per_m2": 6.37, "asymmetry": 0.45, "isotope": "133Cs", "quadrupole_coupling_size_MHz": 0.528, "highest_NQR_line_MHz": 0.111}, "Cr": {"Vzz_1e21_V_per_m2": -3.97, "asymmetry": 0.55, "isotope": "53Cr", "quadrupole_coupling_size_MHz": 14.4, "highest_NQR_line_MHz": 7.54}, "P": {"Vzz_1e21_V_per_m2": -3.81, "asymmetry": 0.38}, "O": {"Vzz_1e21_V_per_m2": 8.42, "asymmetry": 0.16, "Vzz_axis": "towards a neighbouring P", "isotope": "17O", "quadrupole_coupling_size_MHz": 5.21, "highest_NQR_line_MHz": 1.56}, "Se1": {"Vzz_1e21_V_per_m2": -52.2, "asymmetry": 0.66}, "Se2": {"Vzz_1e21_V_per_m2": 38.0, "asymmetry": 0.31}, "S": {"Vzz_1e21_V_per_m2": 24.2, "asymmetry": 0.39, "isotope": "33S", "quadrupole_coupling_size_MHz": 40.6, "highest_NQR_line_MHz": 20.8}}}, "structure": {"cell": {"a": 9.237, "b": 13.642, "c": 4.226, "beta": 93.69}, "sites": [["Cs", "2a", 0, 0, 0], ["Cr", "2b", 0, 0.7389, 0.5], ["P", "4c", 0.2085, 0.29, 0.3051], ["O", "4c", 0.1558, 0.8428, 0.5298], ["Se", "4c", 0.1224, 0.417, 0.9758], ["Se", "4c", 0.1849, 0.6648, 0.9242], ["S", "2b", 0, 0.2383, 0.5]], "relaxed_in": "r²SCAN+rVV10", "starting_structure": "a calculated one from the Open Quantum Materials Database"}, "ground_state": {"method": "r²SCAN+rVV10", "program": "dft", "energy_above_hull_meV_per_atom": 377, "magnetic_order": "antiferromagnetic"}, "notes_on_the_results": {"notes": ["By Löwdin's projections, O's p orbital along the axis of Vzz holds 1.51 electrons, and the two across it 1.74 each on average. These counts move charge from anions to cations, so they compare only between sites with like neighbours, and to about 0.03 electron. In our tests such counts followed large changes of a gradient, but not always those of about 10%.", "The remaining notes are on the crystal's structure and ground state.", "The crystal's relaxation moved far from the starting structure.", "Started from a learned potential's guess instead, DFT relaxes the crystal into another form, with space group C2 and 25.01 Å³ per atom, which is 192 meV per atom lower, and which the energy above the hull doesn't count."]}, "run_times": {"this_property": ["r²SCAN+rVV10 single point with electric field gradients (22 atoms, 180 k-points, spin-polarised): 4.0 min on 16 vCPUs (Intel Xeon).", "r²SCAN+rVV10 single point (22 atoms, 180 k-points, spin-polarised): 4.7 min on 16 vCPUs (Intel Xeon).", "Together these used 2.3 vCPU-hours."]}}